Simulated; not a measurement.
{"formula": "Cu15Si4", "space_group": "I-43d", "property": "core-level shift in X-ray photoemission", "of": {"line": "Si 2p", "reference": "silicon, in space group 227"}, "method": {"name": "r²SCAN without spin–orbit coupling, with a core electron lifted to the Fermi level on one atom in a supercell of 38 atoms, and the valence electrons relaxed (ΔSCF). Our own script subtracts the reference crystal's result", "program": "VASP 6.6.1, with our DFT code and pydefect 0.10.1 for a charged supercell's images", "known_error": "In our tests on 43 lines of metals it missed the measured shifts by 0.3 eV on average, and Pd's and Pt's in intermetallics were about 0.6 too high."}, "notes": ["The reference is counted from its valence band's top, so the shift is higher than it would be from its Fermi level, by up to its gap. The reference's hole is corrected for its periodic images, and that is subtracted with it.", "A positive shift is a higher binding energy than the reference's. The initial-state part is from the level's depth in the ground state, and the screening part is positive where the hole is screened less well than in the reference. Satellites, vibrations and surfaces are left out.", "The level's depth is from the crystal's own cell, and the screening part from two runs of the supercell with the same settings, with the hole and without. There the hole's atom is a species of its own, and the others may have softer PAW files.", "The reference was calculated at its measured structure."], "values": {"binding_energy_from_the_fermi_level_eV": 99.51, "binding_energy_shift_eV": 0.72, "initial_state_part_eV": 1.07, "screening_part_eV": -0.35, "counted_from": "the Fermi level", "reference_counted_from": "the valence band's top"}, "structure": {"cell": {"a": 9.613}, "sites": [["Cu", "12a", 0.375, 0, 0.25], ["Cu", "48e", 0.0388, 0.3874, 0.1626], ["Si", "16c", 0.2059, 0.2059, 0.2059]], "relaxed_in": "r²SCAN", "starting_structure": "a measured one from the Crystallography Open Database"}, "ground_state": {"method": "r²SCAN", "program": "our DFT code", "energy_above_hull_meV_per_atom": 2, "magnetic_order": "none"}, "run_times": {"this_property": ["Our DFT code, r²SCAN DFPT permittivity and Born charges with their ground state (2 atoms, 9×9×9 k-mesh, further k-points of its own for the field's response): 3 s on 4 vCPUs (AMD EPYC).", "pydefect, image-charge correction: 2 s on 4 vCPUs (AMD EPYC).", "Its runs, timed or not, include those on its reference."]}}